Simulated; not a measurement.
{"series": "Binding of C₃H₂O₄²⁻, to give Al(III) with n × malonate, at a net charge of +3 − 2n", "what_changes": "the number of ligands, n", "about": "These values are gathered from the members' own records, and the series may have further members that aren't given here. A pair of members is compared in the methods that have both. The methods disagree on it if two put it in opposite orders, each by more than any stated margin, and it's otherwise too close to tell if one is within that margin. Signs are counted likewise. A percentage is null where the mean size is within the margin. Agreement between methods doesn't show that they're right.", "quantities": [{"quantity": "log₁₀ K of binding, with 12 outer waters", "methods_and_checks": ["Single points in def2-TZVPD and SMD water, with any CCSD(T) in a local approximation (DLPNO) and near its basis limit, on B3LYP-D4's structures and vibrations of the lowest forms that a learned potential proposed, at 25 °C. Any CCSD(T) has ωB97M-V's outer waters. All methods share their arrangements, which scatter by about 6 kJ/mol a solute, so small differences between members may be chance. Against 553 binding constants that were measured, or follow from measured constants, ωB97M-V's values with 12 outer waters were 2.5 powers of ten off on average (50% of their mean size), with a mean error of +1.8. The other methods' average misses were: PBE0-D3(BJ) 3.3, r²SCAN-D4 2.9, CCSD(T) 2.5 (on 131). Between like-charged cases that differ only in the ion or the ligand, the 2741 changes were off by 67% of their measured mean size, and 92% of the 1754 of a power of ten or more had the right sign. Within one oxidation state, the 2708 changes were off by 67% of their measured mean size, and 92% of the 1736 of a power of ten or more had the right sign. The check of ωB97M-V, whose marks were 2 powers of ten, 50% and 85%, was missed."], "members": [{"member": "n = 1", "note": "[Al(H₂O)₆]³⁺ + C₃H₂O₄²⁻ ⇌ [Al(C₃H₂O₄)(H₂O)₄]⁺ + 2 H₂O.", "ωB97M-V": 10.9, "PBE0-D3(BJ)": 12.9, "r²SCAN-D4": 11.3, "CCSD(T)": 12.3}, {"member": "n = 2", "note": "[Al(C₃H₂O₄)(H₂O)₄]⁺ + C₃H₂O₄²⁻ ⇌ [Al(C₃H₂O₄)₂(H₂O)₂]⁻ + 2 H₂O.", "ωB97M-V": 8.3, "PBE0-D3(BJ)": 7.7, "r²SCAN-D4": 7.1, "CCSD(T)": 8.5}, {"member": "n = 3", "note": "[Al(C₃H₂O₄)₂(H₂O)₂]⁻ + C₃H₂O₄²⁻ ⇌ [Al(C₃H₂O₄)₃]³⁻ + 2 H₂O.", "ωB97M-V": -1.8, "PBE0-D3(BJ)": -1.7, "r²SCAN-D4": -3.6}], "agreement": {"margin": 0.5, "all methods": {"on_each_member's_sign": {"agree": 3, "disagree": 0}, "on_each_pair's_order": {"agree": 3, "disagree": 0}}, "PBE0-D3(BJ) against ωB97M-V": {"on_each_member's_sign": {"agree": 3, "disagree": 0}, "on_each_pair's_order": {"agree": 3, "disagree": 0}, "mean_difference": 0.5, "mean_absolute_difference_as_percent_of_the_mean_size": 12.9, "mean_absolute_difference_in_changes_between_members_as_percent_of_their_mean_size": 20.5}, "r²SCAN-D4 against ωB97M-V": {"on_each_member's_sign": {"agree": 3, "disagree": 0}, "on_each_pair's_order": {"agree": 3, "disagree": 0}, "mean_difference": -0.867, "mean_absolute_difference_as_percent_of_the_mean_size": 16.2, "mean_absolute_difference_in_changes_between_members_as_percent_of_their_mean_size": 17.3}, "CCSD(T) against ωB97M-V": {"on_each_member's_sign": {"agree": 2, "disagree": 0}, "on_each_pair's_order": {"agree": 1, "disagree": 0}, "mean_difference": 0.8, "mean_absolute_difference_as_percent_of_the_mean_size": 8.3, "mean_absolute_difference_in_changes_between_members_as_percent_of_their_mean_size": 46.2}}}, {"quantity": "log₁₀ K of binding, with no outer waters", "methods_and_checks": ["Single points in def2-TZVPD and SMD water, with any CCSD(T) in a local approximation (DLPNO) and near its basis limit, on B3LYP-D4's structures and vibrations of the lowest forms that a learned potential proposed, at 25 °C. Each species' form was chosen by ωB97M-V, allowing for outer waters, and so needn't be its lowest without them, or in another method. Against 553 binding constants that were measured, or follow from measured constants, ωB97M-V's values with no outer waters were 9.3 powers of ten off on average (185% of their mean size), with a mean error of +9.3. The other methods' average misses were: PBE0-D3(BJ) 10.0, r²SCAN-D4 10.1, LC-ωPBE-D3(BJ) 10.4, CCSD(T) 9.1 (on 188). Between like-charged cases that differ only in the ion or the ligand, the 2741 changes were off by 121% of their measured mean size, and 93% of the 1754 of a power of ten or more had the right sign. Within one oxidation state, the 2708 changes were off by 120% of their measured mean size, and 93% of the 1736 of a power of ten or more had the right sign. The check of ωB97M-V, whose marks were 2 powers of ten, 50% and 85%, was missed."], "members": [{"member": "n = 1", "note": "[Al(H₂O)₆]³⁺ + C₃H₂O₄²⁻ ⇌ [Al(C₃H₂O₄)(H₂O)₄]⁺ + 2 H₂O.", "ωB97M-V": 25.5, "PBE0-D3(BJ)": 25.8, "r²SCAN-D4": 25.3, "LC-ωPBE-D3(BJ)": 25.9, "CCSD(T)": 27.0}, {"member": "n = 2", "note": "[Al(C₃H₂O₄)(H₂O)₄]⁺ + C₃H₂O₄²⁻ ⇌ [Al(C₃H₂O₄)₂(H₂O)₂]⁻ + 2 H₂O.", "ωB97M-V": 19.8, "PBE0-D3(BJ)": 19.8, "r²SCAN-D4": 19.6, "LC-ωPBE-D3(BJ)": 20.1, "CCSD(T)": 20.1}, {"member": "n = 3", "note": "[Al(C₃H₂O₄)₂(H₂O)₂]⁻ + C₃H₂O₄²⁻ ⇌ [Al(C₃H₂O₄)₃]³⁻ + 2 H₂O.", "ωB97M-V": 12.7, "PBE0-D3(BJ)": 12.4, "r²SCAN-D4": 12.5, "LC-ωPBE-D3(BJ)": 12.9}], "agreement": {"margin": 0.5, "all methods": {"on_each_member's_sign": {"agree": 3, "disagree": 0}, "on_each_pair's_order": {"agree": 3, "disagree": 0}}, "PBE0-D3(BJ) against ωB97M-V": {"on_each_member's_sign": {"agree": 3, "disagree": 0}, "on_each_pair's_order": {"agree": 3, "disagree": 0}, "mean_difference": 0.0, "mean_absolute_difference_as_percent_of_the_mean_size": 1.0, "mean_absolute_difference_in_changes_between_members_as_percent_of_their_mean_size": 4.7}, "r²SCAN-D4 against ωB97M-V": {"on_each_member's_sign": {"agree": 3, "disagree": 0}, "on_each_pair's_order": {"agree": 3, "disagree": 0}, "mean_difference": -0.2, "mean_absolute_difference_as_percent_of_the_mean_size": 1.0, "mean_absolute_difference_in_changes_between_members_as_percent_of_their_mean_size": 0.0}, "LC-ωPBE-D3(BJ) against ωB97M-V": {"on_each_member's_sign": {"agree": 3, "disagree": 0}, "on_each_pair's_order": {"agree": 3, "disagree": 0}, "mean_difference": 0.3, "mean_absolute_difference_as_percent_of_the_mean_size": 1.6, "mean_absolute_difference_in_changes_between_members_as_percent_of_their_mean_size": 1.6}, "CCSD(T) against ωB97M-V": {"on_each_member's_sign": {"agree": 2, "disagree": 0}, "on_each_pair's_order": {"agree": 1, "disagree": 0}, "mean_difference": 0.9, "mean_absolute_difference_as_percent_of_the_mean_size": 4.0, "mean_absolute_difference_in_changes_between_members_as_percent_of_their_mean_size": 21.1}}}, {"quantity": "the product's shortest bond from the centre to that ligand, in Å", "methods_and_checks": ["B3LYP-D4 in C-PCM water, with no outer waters. Each species' form was chosen by ωB97M-V, allowing for outer waters, and so needn't be its lowest without them, or in another method."], "members": [{"member": "n = 1", "note": "In [Al(C₃H₂O₄)(H₂O)₄]⁺.", "B3LYP-D4": 1.828}, {"member": "n = 2", "note": "In [Al(C₃H₂O₄)₂(H₂O)₂]⁻.", "B3LYP-D4": 1.852}, {"member": "n = 3", "note": "In [Al(C₃H₂O₄)₃]³⁻.", "B3LYP-D4": 1.893}]}]}